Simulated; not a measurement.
{"formula": "TaCoGe", "space_group": "F-43m", "property": "orbital make-up of the electronic states", "method": {"name": "r²SCAN, with Löwdin's projections of the states", "program": "our DFT code", "known_error": "In our tests on 61 crystals, our DFT code and VASP agreed within 0.05 eV on a centre and 1 point on a share nine times in ten, but another choice of orbitals often changes a share by 10 to 60% of itself, and typically moves a centre by 0.1 eV, or by 0.3 for an early metal's d and 0.7 for a metal's p."}, "notes": ["Our DFT code projects the states on free atoms' orbitals, made orthogonal by Löwdin's method, and our own script averages over energy, so counts and shares are approximate.", "A shell's centre is the mean energy of the middle 80% of its filled states, over all its element's atoms, and its marks are the means around their 10% and 90% points. Its count includes its share of the bonds, so a formally empty shell has one too.", "Energies are from the valence-band top, and states are counted down to −12 eV, or −17 for Ta 5d, Ge 4s and Ge 4p. A shell may have gaps between its marks, so its centre is a mean and needn't be a level. Weight in a distant band can pull a mark far out, and the centre too.", "The shares of the highest filled and the lowest empty state are means over any states that are degenerate with them. Those within 0.3 eV can differ, since a flatter band nearby can outweigh that state.", "The rest of the states lies in shells that aren't named, such as most elements' outer s, or in no orbital, as between the atoms. Most metals' empty p shells aren't projected on, so their neighbours' counts and shares take in part of that weight.", "These states are calculated without spin–orbit coupling, which would split Ta 5d.", "The remaining notes are on the crystal's structure and ground state.", "In an intermetallic compound, boride, carbide or silicide of a transition metal, the gap in r²SCAN can be too wide as well as too narrow."], "structure": {"cell": {"a": 5.663}, "sites": [["Ta", "4a", 0, 0, 0], ["Co", "4c", 0.25, 0.25, 0.25], ["Ge", "4b", 0.5, 0.5, 0.5]], "relaxed_in": "r²SCAN", "starting_structure": "a calculated one from the Alexandria database"}, "values": {"filled_shells": {"Ta 5d": {"electrons_per_atom": 3.9, "centre_eV": -2.14, "lower_mark_eV": -5.7, "upper_mark_eV": -0.5}, "Co 3d": {"electrons_per_atom": 7.9, "centre_eV": -1.65, "lower_mark_eV": -3.3, "upper_mark_eV": -0.5}, "Ge 4s": {"electrons_per_atom": 1.3, "centre_eV": -8.94, "lower_mark_eV": -10.0, "upper_mark_eV": -5.3}, "Ge 4p": {"electrons_per_atom": 3.1, "centre_eV": -3.01, "lower_mark_eV": -5.1, "upper_mark_eV": -0.5}}, "shares_within_0.3_eV_of_the_valence_band_top_percent": {"Co 3d": 55, "Ta 5d": 23, "Ge 4p": 17, "the rest": 5}, "shares_within_0.3_eV_of_the_conduction_band_bottom_percent": {"Co 3d": 51, "Ta 5d": 34, "Ge 4p": 13, "the rest": 2}, "shares_of_the_highest_filled_state_percent": {"Co 3d": 63, "Ta 5d": 22, "Ge 4p": 10, "the rest": 6}, "shares_of_the_lowest_empty_state_percent": {"Co 3d": 58, "Ta 5d": 29, "Ge 4p": 12, "the rest": 1}}, "ground_state": {"method": "r²SCAN", "program": "our DFT code", "energy_above_hull_meV_per_atom": 0, "magnetic_order": "none"}, "run_times": {"this_property": ["Our DFT code, r²SCAN single point with density of states (3 atoms, 8×8×8 k-mesh, 17×17×17 k-mesh for the density of states): 9 s on 4 vCPUs (AMD EPYC)."]}}